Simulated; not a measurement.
{"formula": "SrGeO3", "space_group": "P-1", "property": "Seebeck coefficient against doping and temperature", "of": {"carriers": "holes"}, "method": {"name": "Boltzmann equation at a constant relaxation time, on r²SCAN's bands with spin–orbit coupling", "program": "The DFT code and BoltzTraP2 26.3.1", "known_error": "In our only tests with gaps over 1 eV in r²SCAN, on three oxides and TiCoSb, whose gaps reach 2.2 eV, it fell short of all 14 measured coefficients, typically by a third. Our checks add no k-points between the lines that a note describes, so a value can occasionally be off by several times what they show, above all where many bands cross near an edge, as in a supercell."}, "notes": ["Each mass is that of one parabolic band with as many holes and the same conductivity or Seebeck coefficient.", "While one sign of carrier conducts, the coefficient depends on how the relaxation time changes with energy, and not on its length. The second set of values has scattering in proportion to the density of states, which in doped crystals missed measurements by more, nearly always falling short, and sometimes had the wrong sign.", "Doping only moves the Fermi level in the static crystal's bands, which is crude at 10²¹ per cm³. Phonon drag and polarons are left out, and whether the crystal can be so doped or so heated isn't calculated.", "The remaining notes are on the crystal's structure and ground state.", "The gap in r²SCAN is typically 20 to 30% too narrow, by our tests."], "caution": "Some of these results are doubtful; see the notes after them.", "structure": {"cell": {"a": 8.664, "b": 9.956, "c": 11.178, "alpha": 73.93, "beta": 89.95, "gamma": 77.87}, "sites": [["Sr", "2i", 0.0681, 0.1484, 0.1562], ["Sr", "2i", 0.1011, 0.1488, 0.5155], ["Sr", "2i", 0.2483, 0.4979, 0.0105], ["Sr", "2i", 0.2486, 0.5023, 0.5087], ["Sr", "2i", 0.4153, 0.8501, 0.3371], ["Sr", "2i", 0.4237, 0.8425, 0.9858], ["Ge", "2i", 0.0032, 0.4952, 0.7507], ["Ge", "2i", 0.1056, 0.7909, 0.2165], ["Ge", "2i", 0.2406, 0.2034, 0.861], ["Ge", "2i", 0.2546, 0.7949, 0.7108], ["Ge", "2i", 0.4, 0.2037, 0.359], ["Ge", "2i", 0.4972, 0.5068, 0.7487], ["O", "2i", 0.0037, 0.5866, 0.86], ["O", "2i", 0.0426, 0.4141, 0.4035], ["O", "2i", 0.0774, 0.8963, 0.635], ["O", "2i", 0.0903, 0.1094, 0.8434], ["O", "2i", 0.1234, 0.6265, 0.178], ["O", "2i", 0.1308, 0.7631, 0.3757], ["O", "2i", 0.1849, 0.3684, 0.7403], ["O", "2i", 0.2308, 0.8965, 0.1409], ["O", "2i", 0.2436, 0.76, 0.8708], ["O", "2i", 0.2507, 0.2393, 0.0035], ["O", "2i", 0.2732, 0.1024, 0.3294], ["O", "2i", 0.3148, 0.6288, 0.6745], ["O", "2i", 0.3675, 0.2398, 0.5009], ["O", "2i", 0.3836, 0.3672, 0.2382], ["O", "2i", 0.4015, 0.8937, 0.6467], ["O", "2i", 0.42, 0.0971, 0.8444], ["O", "2i", 0.4539, 0.5865, 0.3588], ["O", "2i", 0.4949, 0.4154, 0.903]], "relaxed_in": "r²SCAN", "starting_structure": "a measured one from the Crystallography Open Database"}, "values": {"net_doping_per_cm3": [1e+18, 1e+19, 1e+20, 1e+21], "seebeck_coefficient_microvolt_per_K": {"300 K": [733, 535, 336, 134], "600 K": [774, 576, 377, 175], "900 K": [807, 608, 410, 211]}, "seebeck_coefficient_with_scattering_by_density_of_states_microvolt_per_K": {"300 K": [722, 524, 325, 126], "600 K": [770, 571, 372, 172], "900 K": [799, 601, 402, 202]}, "seebeck_coefficient_by_axis_microvolt_per_K": {"best conducting": {"300 K": [730, 531, 332, 128], "600 K": [764, 566, 367, 163], "900 K": [789, 590, 392, 190]}, "second": {"300 K": [782, 583, 387, 214], "600 K": [877, 679, 480, 282], "900 K": [915, 716, 518, 319]}, "third": {"300 K": [null, null, null, null], "600 K": [822, 624, 425, 224], "900 K": [866, 668, 470, 273]}}, "conductivity_over_relaxation_time_1e18_per_ohm_m_s": {"300 K": [0.0038, 0.038, 0.38, 3.2], "600 K": [0.0022, 0.022, 0.22, 1.9], "900 K": [0.0014, 0.014, 0.14, 1.3]}, "conductivity_over_relaxation_time_by_axis_1e18_per_ohm_m_s": {"best conducting": {"300 K": [0.011, 0.11, 1.1, 9.0], "600 K": [0.0059, 0.059, 0.58, 5.0], "900 K": [0.0036, 0.036, 0.36, 3.2]}, "second": {"300 K": [0.00041, 0.0041, 0.04, 0.39], "600 K": [0.00045, 0.0045, 0.045, 0.47], "900 K": [0.00049, 0.0049, 0.049, 0.5]}, "third": {"300 K": [null, null, null, null], "600 K": [0.00024, 0.0024, 0.024, 0.23], "900 K": [0.00021, 0.0021, 0.021, 0.2]}}, "fermi_level_below_the_valence_band_top_eV": {"300 K": [-0.18, -0.12, -0.06, 0.01], "600 K": [-0.4, -0.28, -0.16, -0.03], "900 K": [-0.64, -0.46, -0.28, -0.09]}, "conductivity_mass_in_electron_masses": {"300 K": [7.3, 7.3, 7.5, 8.8], "600 K": [13, 13, 13, 15], "900 K": [20, 20, 20, 22]}, "seebeck_mass_in_electron_masses": {"300 K": [6.4, 6.4, 6.3, 5.2], "600 K": [4.4, 4.4, 4.3, 3.9], "900 K": [3.8, 3.8, 3.8, 3.5]}, "highest_power_factor_over_relaxation_time_1e10_W_per_m_K2_s": {"300 K": 6.7, "600 K": 6.0, "900 K": 5.7}, "doping_at_that_power_factor_per_cm3": {"300 K": 5e+20, "600 K": 8e+20, "900 K": 1e+21}, "seebeck_coefficient_at_that_power_factor_microvolt_per_K": {"300 K": 192, "600 K": 199, "900 K": 211}, "gap_of_these_bands_eV": 4.13}, "ground_state": {"method": "r²SCAN", "program": "dft", "energy_above_hull_meV_per_atom": 0, "magnetic_order": "none"}, "notes_on_the_results": {"notes": ["The holes are so heavy that they may hop rather than move in bands, which the calculation assumes.", "The bands have a gap of 4.13 eV, against a gap of 4.13 eV without spin–orbit coupling.", "Within 0.3 eV of their top, the valence bands have maxima at Γ (one valley), at the zone-boundary point k = (0.5, 0.5, 0) (one valley, 0.02 eV lower), at Γ (one valley, 0.06 eV lower), at the zone-boundary point k = (0.5, 0.5, 0) (one valley, 0.12 eV lower) and further off at other points. Here k is in the reciprocal axes of the conventional cell. Valleys with a barrier of under 15 meV between them count as one. Where two bands cross, the interpolation can make the crossing look like a valley.", "The sums count the calculated bands' states within 1.2 eV of the band edges, with BoltzTraP2's limit on the Fermi function's argument (fd._FD_XMAX) set to 60. For the second set, our script finds the mean squared velocity at each energy in bins of 0.005 meV, on up to eight randomly shifted k-meshes.", "BoltzTraP2 interpolated the bands from 568 k-points that symmetry leaves distinct, and misses further points near the edges by about 1 meV. The crystal's lattice planes lie up to 10.7 Å apart, so each k-point near a band edge was put on a line of 12 across the zone, at right angles to those planes. As a check, the sums were repeated with lines of half as many, and with a Fourier series that is smoother from one line to the next, each time with other random shifts. That changes the given tables of Seebeck coefficients and conductivities by 5% or less, with a coefficient's size taken as at least 86 μV/K and at most 500. Any that it changes by over 5%, or doesn't give, is null, as is an axis's coefficient wherever its conductivity is. So is any mass or power factor that rests on one, or itself changes by over 10%, or whose best doping isn't settled.", "The values without an axis are for grains of all orientations side by side. In so low a symmetry the axes are the conductivity's principal ones, which are found anew at each doping and temperature. It can conduct under 5% as well along the second and along the third as it does at best, so the coefficient there is of little use.", "The highest power factor is sought among the dopings of 10¹⁷ to 10²¹ per cm³ that give the coefficient the carriers' own sign, and leave the Fermi level within 0.5 eV of the gap. At 900 K it is still rising at one of those limits."]}, "run_times": {"this_property": ["r²SCAN+SOC single point with band energies, 4 runs (60 atoms, 12 k-points): from 2.7 min (bands at 62 k-points) to 8.2 min (bands at 64 k-points) on 16 vCPUs, summing to 17 min.", "r²SCAN+SOC single point with band energies, 5 runs (60 atoms, 12 k-points, bands at 78 k-points): 5.6 to 14 min each on 16 vCPUs (Intel Xeon), summing to 55 min.", "BoltzTraP2, band interpolation and Boltzmann transport, 3 runs (60 atoms, 49 bands): from 29 s to 36 s (both of those: 568 irreducible k-points) on 4 vCPUs (AMD EPYC), summing to 98 s.", "BoltzTraP2, band interpolation and search for valleys (60 atoms, 49 bands, 184 irreducible k-points): 3 s on 4 vCPUs (AMD EPYC).", "Together these used 19 vCPU-hours."]}}